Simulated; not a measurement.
{"title": "A matched pair for the selective deposition of HfO₂: HfCl₄, with SiMe₃(NMe₂) as the inhibitor, on Mo₂N(001) and on SiO₂", "precursor": "HfCl₄ [hafnium tetrachloride]", "inhibitor": "SiMe₃(NMe₂) [(dimethylamino)trimethylsilane]", "co-reactant": "H₂O [water]", "series": ["Selective deposition: HfCl₄ [hafnium tetrachloride], after SiMe₃(NMe₂) [(dimethylamino)trimethylsilane], on two surfaces. The first is each member in turn, and the second is amorphous SiO₂ with 4.1 OH per nm²"], "method": "Plane-wave PAW DFT, on periodic slabs. Learned potentials quenched any glass and proposed the poses and paths, and r²SCAN+rVV10 refined the lowest, so it gives the structures, bond lengths and charges. The other functionals' energies are single points on those structures, with hybrids only where the slab has a gap. A lower pose or path may exist, and only a few sorts of first reaction were searched. On a layer those were up to three sorts at what is left of the surface, and one attack on the inhibitor.", "known_errors": "Such calculations failed our test of whether they predict a measured selectivity. A kinetic rule, which we fixed beforehand, turned their energies into a call of growth on one surface, on the other, or with no selectivity. It was right for 22 of 50 published cases (44%), where always saying “no selectivity” is right for 25. Of the 25 selective cases it got 6 and had 3 backwards, and it called 9 of the other 25 selective. Where all the functionals agreed it was right for 19 of 38. On 24 further cases it got 11, as does that same guess. This tests the slabs, the energies and that rule together, and says nothing of any one energy's accuracy. The simpler comparisons of rates that are given here weren't tested themselves, and neither they nor the methods' agreement should be read as a forecast of whether or where a film grows. Each surface is one small, ideal patch, which is taken to stay as it is. A rate is that of the most reactive site that was found, however scarce, so a face with few such sites can seem as reactive as one with many. Steps, grain boundaries, dirt, later reactions, the precursor's decomposition in the gas and the growth of nuclei are left out, so a ratio of first steps' rates isn't a film's selectivity. This method's transition states missed our check against measurements: r²SCAN+rVV10 put 18 of 19, mostly of small molecules on silicon and metals, lower against the gas than experiments do, and was off by 0.38 eV on average (76% of their mean size, or 3.7 decades in a rate at 250 °C), and rev-vdW-DF2 by 0.30 eV (59%). A second check judged r²SCAN+rVV10's mean errors by pass marks that we fixed beforehand. Its measurements are mostly of small molecules, and its desorptions mostly of weakly bound ones, near 200 K. The 55 free-energy barriers to desorption from metals were 22% off, mostly too high, which passes, but is no better than guessing one value for all (rev-vdW-DF2 was 30% off, mostly too low, and misses). Without Au and Ag r²SCAN+rVV10's error is 32%, which would miss. The 31 on bare oxides and graphite were 18% off, which passes (rev-vdW-DF2 was 29% off, and misses). The 20 prefactors of desorption were 1.5 decades off, mostly too high, which only just passes, but is no better than guessing one value for all. The 16 free-energy barriers to a first reaction on metals were 26% off, mostly too low, which misses (rev-vdW-DF2 was 26% off, mostly too low, and misses). The 14 free-energy barriers to a layer's decomposition on metals were 51% off, mostly too high, which misses, and is no better than guessing one value for all (rev-vdW-DF2 was 50% off, and misses). The worst was four times too high, in a perfect layer that left its fragments no free site, and 3 more layers gave no value. The 10 chances that a precursor reacts at a collision were 4.2 decades off, too high in 8, which misses, and is no better than guessing one value for all (rev-vdW-DF2 was 4.0 decades off, too high in 8, and misses). About half of those references are our estimates from the dose that saturates a face, whereas the calculation is for its best site. The 12 chances that H₂ or CH₄ reacts at a collision with a metal were 1.6 decades off, too high in 12, which passes (rev-vdW-DF2 was 1.0 decades off, too high in 10, and passes). The 43 full layers' densities were 27% off, which misses. On metals the outcome was right for 42 of 43 molecules that react on heating, and 18 of 27 that leave whole, which misses. Another 5 of its slowest cases hadn't ended. No rate was checked for a precursor of Mo, Ru or Hf, on a native oxide, or for any precursor on a layer. The Mo₂N(001) slab isn't in its lowest form. The values here count from the slab as it was prepared, unless they say otherwise. The SiO₂ slab isn't in its lowest form. The values here count from the slab as it was prepared, unless they say otherwise.", "definitions": "Energies are electronic ones, in eV, with no zero-point term. A binding energy, a top and a reaction energy count from the surface and the molecule apart, and are negative where they lie lower. A reaction's top is its highest saddle, or what stands in for one, and its products may lie higher still. Its barrier is that top above the whole molecule's bound state, as it's given. No barrier was searched between that state and the gas or a path's start, so the desorption barrier is taken as the binding's size. A reaction's values are those of the site where its path was followed, and its product may lie lower at another. A table of the fastest reaction's rates takes each method's own fastest at each temperature. But on a layer each reaction's way in from the gas was followed too, and gives the top where it's the harder step. A layer's loss counts from the intact layer, with any co-reactant apart. It's that of one of the better-held molecules, so a weaker one may go sooner, and the last ones later. A method that has no value for it is given r²SCAN+rVV10's in the fates. Those and the uptakes are a freshly dosed layer's, before any co-reactant. A star marks what is bound to the surface, and ·H a molecule or ligand that has taken up a hydrogen.", "rates": {"about": "Rates are by transition-state theory, from each named method's energies on r²SCAN+rVV10's structures, with a value for each temperature. The spread is the range of the methods' logarithms. rev-vdW-DF2 and optB88-vdW are close kin, so their agreement shows little. Gases are ideal, with their translation, rigid rotation, symmetry number and spin. Calculated vibrations are r²SCAN+rVV10's harmonic ones, of the whole molecule and of the surface's light atoms that it engages. A small imaginary one counts as real, and any under 50 cm⁻¹ is raised to that. Vibrations from the clean face are r²SCAN+rVV10's harmonic ones for the same sort of state without the inhibitor, so they leave out any entropy that crowding takes. Estimated vibrations come from a rule of ours, which turns a gas's rigid motions into soft vibrations and is fitted to calculated ones, so their prefactors are only typical ones. On 919 calculated states, most of them outside that fit, it misses the free energy's thermal part by 12% on average (about 13-fold in a rate at 280 °C), and by far more with bulky ligands, so it's shifted to match a like calculated state where there is one. Every site is taken to cover 0.2 nm², to match the calculated one, to ignore its neighbours and to trap each molecule that strikes it while it's empty. Desorption follows from that by detailed balance. “At once” marks a constant over kT/h, about 10¹³ s⁻¹, where this theory fails and no spread is given. A reaction's rate is how fast an unreacted site is converted for good, if that were its only reaction. A product can fall back until its by-product leaves, or until a further step uses it up, which is assumed to take a second. Only the time that a site spends unreacted is counted, so a rate can exceed that step's. A layer's group that leaves as a molecule counts as lost only once it's in the gas. An H atom that splits off an arriving molecule on a metal is assumed not to return. The rate includes the wait for a molecule, so it can't exceed the collisions, and methods that all reach that limit may still differ on the barrier. Tunnelling, other conformers and a weakly bound molecule's free gliding are left out, so the spread isn't the whole error. These are single steps on an ideal face, and not rates of growth.", "celsius": [150, 250, 350], "pressures_Pa": {"precursor": 10, "inhibitor": 100, "co-reactant": 100}}, "surfaces": {"Mo₂N(001)": {"is": "bare β-Mo₂N(001)", "note": "In r²SCAN+rVV10 this slab is slightly lower with weak magnetic moments, which may be an artefact of the functional.", "work_function_eV": {"r²SCAN+rVV10": 3.78}}, "SiO₂": {"is": "amorphous SiO₂ with 4.1 OH per nm²", "note": "This is one patch of 1.5 nm² of one glass, whose sites differ from each other and from other patches'. It has strained small rings, and hollows about 5 Å deep.", "slab's_band_edges_from_the_vacuum_eV": {"r²SCAN+rVV10": {"highest_filled": -8.15, "lowest_empty": -1.93}, "HSE06-D3(BJ)": {"highest_filled": -9.09, "lowest_empty": -1.75}}}}, "precursor_on_the_clean_surfaces": {"Mo₂N(001)": {"cell": "1.44 nm², 96 atoms before the gas, 3×3 k-points and 510 eV", "whole_molecule": {"held_by": "4 bonds between its Cl and the face's Mo", "shortest_distances_Å": {"its Cl to the face's Mo": 2.54}, "its_most_stretched_bond": "Hf–Cl, by 8%", "bader_charge_of_the_bound_molecule_e": -0.79, "binding_energy_eV": {"r²SCAN+rVV10": -4.08, "rev-vdW-DF2": -3.54, "optB88-vdW": -3.52, "spread": "0.56 eV (14%)"}, "vibrations": "calculated", "desorption": {"log10_prefactor_per_second_at_250_C": 18.5, "log10_rate_constant_per_second": {"r²SCAN+rVV10": [-28.8, -19.8, -13.6], "rev-vdW-DF2": [-22.4, -14.5, -9.3], "optB88-vdW": [-22.2, -14.4, -9.1], "spread": [6.6, 5.4, 4.5]}}}, "fastest_reaction_by_r²SCAN+rVV10_at_250_C": {"equation": "HfCl₄ → HfCl₃* + Cl*", "doubts": ["Some of these results are doubtful; see the notes after them."], "sort": "scission of its Hf–Cl bond", "lengths_at_its_top_Å": {"Hf–Cl, parting": 4.32}, "bader_charge_of_the_gas's_atoms_at_its_end_e": -0.96, "barrier_eV": {"r²SCAN+rVV10": 0.88, "rev-vdW-DF2": 0.84, "optB88-vdW": 0.84, "spread": "0.04 eV (5%)"}, "top_eV": {"r²SCAN+rVV10": -3.2, "rev-vdW-DF2": -2.69, "optB88-vdW": -2.68, "spread": "0.52 eV (16%)"}, "reaction_energy_eV": {"r²SCAN+rVV10": -3.23, "rev-vdW-DF2": -2.67, "optB88-vdW": -2.65, "spread": "0.58 eV (18%)"}, "vibrations": "calculated", "log10_prefactor_per_second_at_250_C": 13.4, "notes_on_the_results": {"doubts": ["By r²SCAN+rVV10 at 250 °C its product mostly falls back, so its rate rests on the assumed further step, and would be higher if that is quicker, as when its parts move apart on the metal or one of them desorbs.", "Its product is only a shoulder just past the saddle, and no settled form of it was found."]}}, "log10_rate_of_the_fastest_reaction_per_site_per_second": {"r²SCAN+rVV10": [-9.1, -7.2, -5.9], "rev-vdW-DF2": [-9.3, -7.3, -6.0], "optB88-vdW": [-9.3, -7.4, -6.0], "spread": [0.2, 0.2, 0.1]}}, "SiO₂": {"cell": "1.45 nm², 101 atoms before the gas, 1×1 k-points and 540 eV", "whole_molecule": {"held_by": "2 bonds between its Hf and the face's O and 2 hydrogen bonds between its Cl and the face's H", "shortest_distances_Å": {"its Hf to the face's O": 2.32, "its Cl to the face's H": 2.36}, "its_most_stretched_bond": "Hf–Cl, by 6%", "bader_charge_of_the_bound_molecule_e": -0.04, "binding_energy_eV": {"r²SCAN+rVV10": -1.32, "rev-vdW-DF2": -1.03, "optB88-vdW": -1.28, "HSE06-D3(BJ)": -1.36, "ωB97M-V": -1.44, "spread": "0.41 eV (31%)"}, "vibrations": "calculated", "desorption": {"log10_prefactor_per_second_at_250_C": 17.4, "log10_rate_constant_per_second": {"r²SCAN+rVV10": [3.0, 5.7, 7.6], "rev-vdW-DF2": [6.4, 8.5, 9.9], "optB88-vdW": [3.5, 6.2, 8.0], "HSE06-D3(BJ)": [2.5, 5.4, 7.3], "ωB97M-V": [1.6, 4.6, 6.7], "spread": [4.8, 3.9, 3.2]}}}, "fastest_reaction_by_r²SCAN+rVV10_at_250_C": {"equation": "O–H* + HfCl₄ → O–HfCl₃* + HCl", "sort": "exchange of its Cl with the face's O–H", "lengths_at_its_top_Å": {"O–H, parting": 1.39, "H–Cl, forming": 1.43, "Hf–O, forming": 2.1}, "barrier_eV": {"r²SCAN+rVV10": 0.59, "rev-vdW-DF2": 0.57, "optB88-vdW": 0.59, "HSE06-D3(BJ)": 0.63, "ωB97M-V": 0.72, "spread": "0.15 eV (25%)"}, "top_eV": {"r²SCAN+rVV10": -0.73, "rev-vdW-DF2": -0.47, "optB88-vdW": -0.69, "HSE06-D3(BJ)": -0.73, "ωB97M-V": -0.72, "spread": "0.26 eV (36%)"}, "reaction_energy_with_the_by_product_in_the_gas_eV": {"r²SCAN+rVV10": -0.56, "rev-vdW-DF2": -0.43, "optB88-vdW": -0.59, "HSE06-D3(BJ)": -0.66, "ωB97M-V": -0.67, "spread": "0.24 eV (43%)"}, "desorption_barrier_of_the_by_product_eV": {"r²SCAN+rVV10": 0.5, "rev-vdW-DF2": 0.4, "optB88-vdW": 0.49, "HSE06-D3(BJ)": 0.43, "ωB97M-V": 0.49, "spread": "0.10 eV (20%)"}, "vibrations": "calculated", "log10_prefactor_per_second_at_250_C": 12.5}, "log10_rate_of_the_fastest_reaction_per_site_per_second": {"r²SCAN+rVV10": [4.2, 4.1, 4.0], "rev-vdW-DF2": [4.1, 3.7, 3.1], "optB88-vdW": [4.2, 4.1, 4.0], "HSE06-D3(BJ)": [4.2, 4.1, 4.0], "ωB97M-V": [4.1, 4.1, 4.0], "spread": [0.1, 0.4, 0.9]}}}, "inhibitor_on_the_clean_surfaces": {"Mo₂N(001)": {"cell": "1.44 nm², 96 atoms before the gas, 3×3 k-points and 510 eV", "whole_molecule": {"held_by": "1 bond between its N and the face's Mo", "shortest_distances_Å": {"its N to the face's Mo": 2.4}, "its_most_stretched_bond": "Si–N, by 4%", "bader_charge_of_the_bound_molecule_e": -0.07, "binding_energy_eV": {"r²SCAN+rVV10": -1.63, "rev-vdW-DF2": -1.35, "optB88-vdW": -1.44, "spread": "0.28 eV (17%)"}, "vibrations": "calculated", "desorption": {"log10_prefactor_per_second_at_250_C": 19.7, "log10_rate_constant_per_second": {"r²SCAN+rVV10": [1.1, 4.7, 7.1], "rev-vdW-DF2": [4.4, 7.4, 9.3], "optB88-vdW": [3.4, 6.6, 8.7], "spread": [3.3, 2.7, 2.2]}}}, "fastest_reaction_by_r²SCAN+rVV10_at_250_C": {"equation": "SiMe₃(NMe₂) → C₅H₁₄NSi* + H*, by C–H scission, on the face's metal atoms", "sort": "scission of one of its C–H bonds on the face's metal atoms", "lengths_at_its_top_Å": {"C–H, parting": 1.48}, "bader_charge_of_the_gas's_atoms_at_its_end_e": -0.93, "barrier_eV": {"r²SCAN+rVV10": 0.6, "rev-vdW-DF2": 0.54, "optB88-vdW": 0.61, "spread": "0.07 eV (12%)"}, "top_eV": {"r²SCAN+rVV10": -1.04, "rev-vdW-DF2": -0.81, "optB88-vdW": -0.82, "spread": "0.23 eV (22%)"}, "reaction_energy_eV": {"r²SCAN+rVV10": -2.07, "rev-vdW-DF2": -1.79, "optB88-vdW": -1.81, "spread": "0.28 eV (14%)"}, "vibrations": "calculated", "log10_prefactor_per_second_at_250_C": 12.3}, "log10_rate_of_the_fastest_reaction_per_site_per_second": {"r²SCAN+rVV10": [5.4, 5.3, 5.3], "rev-vdW-DF2": [5.4, 5.3, 4.8], "optB88-vdW": [5.3, 5.3, 4.9], "spread": [0.1, 0.0, 0.5]}, "other_reactions": [{"equation": "SiMe₃(NMe₂) → SiMe₃* + NMe₂*", "r²SCAN+rVV10": {"top_eV": -0.65, "reaction_energy_eV": -1.58}, "notes_on_the_results": {"doubts": ["At 250 °C its product mostly falls back."]}}]}, "SiO₂": {"cell": "1.45 nm², 101 atoms before the gas, 1×1 k-points and 540 eV", "whole_molecule": {"held_by": "1 hydrogen bond between its N and the face's H", "shortest_distances_Å": {"its N to the face's H": 1.61}, "its_most_stretched_bond": "Si–N, by 3%", "bader_charge_of_the_bound_molecule_e": 0.12, "binding_energy_eV": {"r²SCAN+rVV10": -1.08, "rev-vdW-DF2": -1.06, "optB88-vdW": -1.3, "HSE06-D3(BJ)": -1.18, "ωB97M-V": -1.06, "spread": "0.24 eV (22%)"}, "vibrations": "calculated", "desorption": {"log10_prefactor_per_second_at_250_C": 18.4, "log10_rate_constant_per_second": {"r²SCAN+rVV10": [6.5, 8.8, 10.3], "rev-vdW-DF2": [9.0, 10.5], "optB88-vdW": [4.0, 6.7, 8.6], "HSE06-D3(BJ)": [5.4, 9.6], "ωB97M-V": [6.9, 9.1, 10.6]}}}, "fastest_reaction_by_r²SCAN+rVV10_at_250_C": {"equation": "O–H* + SiMe₃(NMe₂) → O–SiMe₃* + HNMe₂", "doubts": ["Some of these results are doubtful; see the notes after them."], "sort": "exchange of its NMe₂ with the face's O–H", "lengths_at_its_top_Å": {"O–H, parting": 2.16, "H–N, forming": 1.02, "Si–O, forming": 1.93}, "barrier_eV": {"r²SCAN+rVV10": 0.45, "rev-vdW-DF2": 0.48, "optB88-vdW": 0.43, "HSE06-D3(BJ)": 0.54, "ωB97M-V": 0.38, "spread": "0.16 eV (36%)"}, "top_eV": {"r²SCAN+rVV10": -0.64, "rev-vdW-DF2": -0.59, "optB88-vdW": -0.87, "HSE06-D3(BJ)": -0.64, "ωB97M-V": -0.68, "spread": "0.28 eV (44%)"}, "reaction_energy_with_the_by_product_in_the_gas_eV": {"r²SCAN+rVV10": -0.99, "rev-vdW-DF2": -0.92, "optB88-vdW": -1.02, "HSE06-D3(BJ)": -1.01, "ωB97M-V": -1.0, "spread": "0.10 eV (10%)"}, "desorption_barrier_of_the_by_product_eV": {"r²SCAN+rVV10": 0.51, "rev-vdW-DF2": 0.47, "optB88-vdW": 0.66, "HSE06-D3(BJ)": 0.54, "ωB97M-V": 0.54, "spread": "0.19 eV (37%)"}, "vibrations": "calculated", "log10_prefactor_per_second_at_250_C": 12.1, "notes_on_the_results": {"doubts": ["An approximate top stands in for its transition state, so its rate is rough.", "Its top is a saddle that a separate search of ours found, and wasn't converged again here."]}}, "log10_rate_of_the_fastest_reaction_per_site_per_second": {"r²SCAN+rVV10": [4.4, 3.3, 2.6], "rev-vdW-DF2": [3.8, 2.8, 2.2], "optB88-vdW": [5.2, 5.1, 4.4], "HSE06-D3(BJ)": [4.1, 3.3, 2.6], "ωB97M-V": [4.8, 3.7, 2.9], "spread": [1.4, 2.3, 2.2]}}}, "inhibitor_layers": {"Mo₂N(001)": {"form": "a layer of SiC₅H₁₄N from SiMe₃(NMe₂), held by C–Mo and N–Mo bonds (SiMe₃(NMe₂) → SiC₅H₁₄N* + ½ H₂)", "molecules_in_the_cell": 2, "molecules_per_nm2": 1.4, "height_Å": 5.1, "bonds_to_the_face": {"C–Mo": {"for_each_molecule": 1.0, "mean_Å": 2.24}, "N–Mo": {"for_each_molecule": 1.0, "mean_Å": 2.36}}, "share_of_the_face_hidden_from_above": 0.59, "widest_opening_from_above_Å": 4.3, "widest_opening_with_one_missing_Å": 9.4, "energy_of_adding_the_first_eV": {"r²SCAN+rVV10": -1.63, "rev-vdW-DF2": -1.35, "optB88-vdW": -1.44, "spread": "0.28 eV (17%)"}, "loss_by_heat": {"equation": "C₅H₁₄NSi* → CH₂* + C₄H₁₂NSi*", "doubts": ["Only the scission of one of each molecule's Si–C bonds was searched. Its other bonds may part far sooner.", "Some of these results are doubtful; see the notes after them."], "top_eV": {"r²SCAN+rVV10": 1.64, "rev-vdW-DF2": 1.52, "optB88-vdW": 1.59, "spread": "0.12 eV (7%)"}, "reaction_energy_eV": {"r²SCAN+rVV10": 1.19, "rev-vdW-DF2": 1.13, "optB88-vdW": 1.19, "spread": "0.06 eV (5%)"}, "vibrations": "calculated and estimated", "log10_rate_of_crossing_its_top_per_molecule_per_second": {"r²SCAN+rVV10": [-3.1, -0.5], "rev-vdW-DF2": [-5.3, -1.9, 0.5], "optB88-vdW": [-6.2, -2.6, -0.1]}, "notes_on_the_results": {"doubts": ["By r²SCAN+rVV10 at 250 °C its product mostly falls back, so its rate of crossing is an upper limit on its decomposing by this path.", "In C₅H₁₄NSi* → CH₂* + C₄H₁₂NSi* nothing was followed to the gas. Its products lie where the path ended, which may be far above their lowest places. So the molecule may decompose nearly as fast as it crosses that top."]}}}, "SiO₂": {"form": "a layer of SiC₃H₉ from SiMe₃(NMe₂), held by Si–O bonds, in place of some of the face's H (SiMe₃(NMe₂) + H* → SiC₃H₉* + C₂H₇N)", "molecules_in_the_cell": 4, "molecules_per_nm2": 2.8, "height_Å": 3.1, "bonds_to_the_face": {"Si–O": {"for_each_molecule": 1.0, "mean_Å": 1.67}}, "share_of_the_face_hidden_from_above": 0.79, "widest_opening_from_above_Å": 3.2, "widest_opening_with_one_missing_Å": 5.1, "face's_protons_left_in_the_cell": {"O–H": 2}, "energy_of_adding_the_first_eV": {"r²SCAN+rVV10": -1.06, "rev-vdW-DF2": -0.97, "optB88-vdW": -1.11, "HSE06-D3(BJ)": -1.12, "ωB97M-V": -1.06, "spread": "0.15 eV (14%)"}, "loss_by_heat": {"equation": "C₃H₉OSi* + H* → C₃H₁₀OSi", "doubts": ["Some of these results are doubtful; see the notes after them."], "top_eV": {"r²SCAN+rVV10": 1.49, "rev-vdW-DF2": 1.39, "optB88-vdW": 1.46, "HSE06-D3(BJ)": 1.59, "ωB97M-V": 1.52, "spread": "0.20 eV (13%)"}, "reaction_energy_with_the_by_product_in_the_gas_eV": {"r²SCAN+rVV10": 2.16, "rev-vdW-DF2": 1.95, "optB88-vdW": 2.21, "HSE06-D3(BJ)": 2.31, "ωB97M-V": 2.17, "spread": "0.36 eV (17%)"}, "vibrations": "calculated and estimated", "log10_rate_per_molecule_per_second": {"r²SCAN+rVV10": [-5.6, -1.4, 1.1], "rev-vdW-DF2": [-3.7, -0.4, 1.9], "optB88-vdW": [-6.0, -1.5, 1.2], "HSE06-D3(BJ)": [-7.2, -2.5, 0.2], "ωB97M-V": [-5.7, -1.7, 0.8], "spread": [3.5, 2.1, 1.7]}, "notes_on_the_results": {"doubts": ["Its top has no imaginary vibration among the atoms that were moved, so it's very flat, or needs more of the face to move.", "A path with a saddle 0.28 eV lower was passed over, for its poorer product or its other stages.", "The step C₃H₉OSi* + H* → C₃H₁₀OSi uses up a cell's 2 remaining acidic H, so by itself it can take at most 2 of its 4 molecules, and only thins the layer.", "The layer is crowded, in that its weakest molecule gains 0.4 eV less than a lone one in r²SCAN+rVV10. Any one molecule's loss can relieve that, so a fast loss may only thin the layer."]}}, "loss_by_H₂O": {"equation": "C₃H₉Si* + H₂O → C₃H₁₀OSi + H*", "doubts": ["Some of these results are doubtful; see the notes after them."], "top_eV": {"rev-vdW-DF2": 1.15, "ωB97M-V": 1.22}, "reaction_energy_with_the_by_product_in_the_gas_eV": {"rev-vdW-DF2": 0.29, "optB88-vdW": 0.51, "HSE06-D3(BJ)": 0.46, "ωB97M-V": 0.45}, "vibrations": "calculated", "log10_rate_per_molecule_per_second": {"rev-vdW-DF2": [-12.5, -9.8], "HSE06-D3(BJ)": [-14.0, -11.0, -9.0], "ωB97M-V": [-13.4, -10.5, -8.6]}, "notes_on_the_results": {"doubts": ["The layer is crowded, in that its weakest molecule gains 0.4 eV less than a lone one in r²SCAN+rVV10. Any one molecule's loss can relieve that, so a fast loss may only thin the layer."]}}}}, "precursor_on_a_full_layer": {"Mo₂N(001)": {"cell": "1.44 nm², with 138 atoms in the slab and its layer, 2×2 k-points and a cutoff of 510 eV", "not_searched": ["No further reaction was searched, since in the learned potential the precursor reacts freely with the face itself."], "whole_molecule": {"held_by": "bonding of its Hf to the face's Mo and bonding of its Cl to the face's Mo", "shortest_distances_Å": {"its Cl to the face's Mo": 2.51, "its Hf to the face's Mo": 2.97}, "height_of_its_Hf_above_the_undisturbed_layer's_highest_heavy_atom_Å": -2.7, "bader_charge_of_the_bound_molecule_e": -0.72, "binding_energy_eV": {"r²SCAN+rVV10": -2.89, "rev-vdW-DF2": -2.46, "optB88-vdW": -2.5, "spread": "0.43 eV (15%)"}, "vibrations": "estimated", "desorption": {"log10_prefactor_per_second_at_250_C": 18.2, "log10_rate_constant_per_second": {"r²SCAN+rVV10": [-15.5, -9.1, -4.7], "rev-vdW-DF2": [-10.5, -5.0, -1.3], "optB88-vdW": [-10.9, -5.3, -1.6], "spread": [5.0, 4.1, 3.4]}}}, "fastest_reaction_by_r²SCAN+rVV10_at_250_C": {"equation": "HfCl₄ → HfCl₃* + Cl*", "doubts": ["Some of these results are doubtful; see the notes after them."], "sort": "scission of its Hf–Cl bond", "lengths_at_its_top_Å": {"Hf–Cl, parting": 3.41}, "reaction_energy_eV": {"r²SCAN+rVV10": -2.41, "rev-vdW-DF2": -1.97, "optB88-vdW": -2.01, "spread": "0.44 eV (18%)"}, "vibrations": "from the clean face and estimated", "log10_prefactor_per_second_at_250_C": 13.1, "notes_on_the_results": {"doubts": ["By r²SCAN+rVV10 at 250 °C its product mostly falls back, so its rate rests on the assumed further step, and would be higher if that is quicker."]}}}, "SiO₂": {"note": "These take the layer as given, though r²SCAN+rVV10 doesn't show it to stay at 350 °C.", "cell": "1.45 nm², with 149 atoms in the slab and its layer, 1×1 k-points and a cutoff of 540 eV", "whole_molecule": {"held_by": "no bond or hydrogen bond, going by distances", "shortest_distances_Å": {"its Hf to an inhibitor's C": 2.93}, "height_of_its_Hf_above_the_undisturbed_layer's_highest_heavy_atom_Å": 0.3, "bader_charge_of_the_bound_molecule_e": -0.02, "binding_energy_eV": {"r²SCAN+rVV10": -0.53, "rev-vdW-DF2": -0.39, "optB88-vdW": -0.66, "HSE06-D3(BJ)": -0.67, "ωB97M-V": -0.62, "spread": "0.28 eV (53%)"}, "vibrations": "estimated", "desorption": {"log10_prefactor_per_second_at_250_C": 16.5, "log10_rate_constant_per_second": {"r²SCAN+rVV10": [11.5, 12.5, 13.1], "rev-vdW-DF2": ["at once", "at once", "at once"], "optB88-vdW": [10.0, 11.3, 12.1], "HSE06-D3(BJ)": [9.8, 11.1], "ωB97M-V": [10.4, 11.6, 12.4]}}}, "fastest_reaction_by_r²SCAN+rVV10_at_250_C": {"equation": "O–H* + HfCl₄ → O–HfCl₃* + HCl", "doubts": ["Some of these results are doubtful; see the notes after them."], "sort": "exchange of its Cl with the face's O–H", "lengths_at_its_top_Å": {"O–H, parting": 1.55, "H–Cl, forming": 1.36, "Hf–O, forming": 2.05}, "vibrations": "calculated and from the clean face and estimated", "log10_prefactor_per_second_at_250_C": 11.6, "notes_on_the_results": {"doubts": ["Its product is a lower form that another search met, perhaps at another place, and no path to that form was searched."]}}, "other_reactions": [{"equation": "O–[C₃H₉Si]* + HfCl₄ → O–HfCl₃* + [C₃H₉Si]Cl, where the inhibitor's group is in square brackets", "doubts": ["Some of these results are doubtful; see the notes after them."], "notes_on_the_results": {"doubts": ["Its saddle wasn't followed down to the reactants and the products.", "Its product is a lower form that another search met, perhaps at another place, and no path to that form was searched."]}}]}}, "precursor_on_a_layer_with_one_molecule_missing": {"Mo₂N(001)": {"cell": "1.44 nm², with 117 atoms in the slab and its layer, 2×2 k-points and a cutoff of 510 eV", "not_searched": ["No further reaction was searched, since in the learned potential the precursor reacts freely with the face itself."], "whole_molecule": {"held_by": "bonding of its Cl to the face's Mo", "shortest_distances_Å": {"its Cl to the face's Mo": 2.54}, "height_of_its_Hf_above_the_undisturbed_layer's_highest_heavy_atom_Å": -2.8, "bader_charge_of_the_bound_molecule_e": -0.83, "binding_energy_eV": {"r²SCAN+rVV10": -4.02, "rev-vdW-DF2": -3.49, "optB88-vdW": -3.51, "spread": "0.53 eV (13%)"}, "vibrations": "estimated", "desorption": {"log10_prefactor_per_second_at_250_C": 18.2, "log10_rate_constant_per_second": {"r²SCAN+rVV10": [-29.0, -19.9, -13.8], "rev-vdW-DF2": [-22.7, -14.9, -9.6], "optB88-vdW": [-22.9, -15.0, -9.7], "spread": [6.3, 5.0, 4.2]}}}, "fastest_reaction_by_r²SCAN+rVV10_at_250_C": {"equation": "HfCl₄ → HfCl₃* + Cl*", "doubts": ["Some of these results are doubtful; see the notes after them."], "sort": "scission of its Hf–Cl bond", "lengths_at_its_top_Å": {"Hf–Cl, parting": 4.21}, "barrier_eV": {"r²SCAN+rVV10": 0.94, "rev-vdW-DF2": 0.9, "optB88-vdW": 0.88, "spread": "0.06 eV (6%)"}, "top_eV": {"r²SCAN+rVV10": -3.08, "rev-vdW-DF2": -2.59, "optB88-vdW": -2.62, "spread": "0.49 eV (16%)"}, "reaction_energy_eV": {"r²SCAN+rVV10": -3.16, "rev-vdW-DF2": -2.64, "optB88-vdW": -2.66, "spread": "0.52 eV (16%)"}, "vibrations": "from the clean face and estimated", "log10_prefactor_per_second_at_250_C": 13.1, "notes_on_the_results": {"doubts": ["By r²SCAN+rVV10 at 250 °C its product mostly falls back, so its rate rests on the assumed further step, and would be higher if that is quicker, as when its parts move apart on the metal or one of them desorbs.", "Its saddle wasn't followed down to the reactants and the products."]}}, "log10_rate_of_the_fastest_reaction_per_site_per_second": {"r²SCAN+rVV10": [-10.0, -6.6], "rev-vdW-DF2": [-9.9, -6.5], "optB88-vdW": [-10.0, -6.5]}}, "SiO₂": {"note": "These take the layer as given, though r²SCAN+rVV10 doesn't show it to stay at 350 °C.", "cell": "1.45 nm², with 137 atoms in the slab and its layer, 1×1 k-points and a cutoff of 540 eV", "whole_molecule": {"held_by": "bonding of its Hf to the face's O", "shortest_distances_Å": {"its Hf to the face's O": 2.35}, "height_of_its_Hf_above_the_undisturbed_layer's_highest_heavy_atom_Å": -0.4, "bader_charge_of_the_bound_molecule_e": -0.06, "binding_energy_eV": {"r²SCAN+rVV10": -0.91, "rev-vdW-DF2": -0.67, "optB88-vdW": -0.95, "HSE06-D3(BJ)": -0.96, "ωB97M-V": -1.04, "spread": "0.37 eV (41%)"}, "vibrations": "estimated", "desorption": {"log10_prefactor_per_second_at_250_C": 17.4, "log10_rate_constant_per_second": {"r²SCAN+rVV10": [6.4, 8.5, 9.9], "rev-vdW-DF2": [9.2, 10.8, 11.9], "optB88-vdW": [5.9, 8.1, 9.6], "HSE06-D3(BJ)": [5.8, 8.0], "ωB97M-V": [4.8, 7.2, 8.8]}}}, "fastest_reaction_by_r²SCAN+rVV10_at_250_C": {"equation": "O–H* + HfCl₄ → O–HfCl₃* + HCl", "sort": "exchange of its Cl with the face's O–H", "lengths_at_its_top_Å": {"O–H, parting": 1.37, "H–Cl, forming": 1.45, "Hf–O, forming": 2.12}, "barrier_eV": {"r²SCAN+rVV10": 0.69, "rev-vdW-DF2": 0.6, "optB88-vdW": 0.62, "HSE06-D3(BJ)": 0.71, "ωB97M-V": 0.82, "spread": "0.22 eV (32%)"}, "top_eV": {"r²SCAN+rVV10": -0.22, "rev-vdW-DF2": -0.07, "optB88-vdW": -0.33, "HSE06-D3(BJ)": -0.25, "ωB97M-V": -0.23, "spread": "0.26 eV (118%)"}, "desorption_barrier_of_the_by_product_eV": {"r²SCAN+rVV10": 0.49, "rev-vdW-DF2": 0.39, "optB88-vdW": 0.46, "HSE06-D3(BJ)": 0.42, "ωB97M-V": 0.45, "spread": "0.10 eV (20%)"}, "vibrations": "calculated and from the clean face and estimated", "log10_prefactor_per_second_at_250_C": 13.1}, "log10_rate_of_the_fastest_reaction_per_site_per_second": {"r²SCAN+rVV10": [2.7, 2.1, 1.7], "rev-vdW-DF2": [1.0, 0.7, 0.6], "optB88-vdW": [3.8, 3.1, 2.6], "HSE06-D3(BJ)": [3.1, 2.5, 2.0], "ωB97M-V": [2.8, 2.2, 1.8], "spread": [2.8, 2.4, 2.0]}, "other_reactions": [{"equation": "O–[C₃H₉Si]* + HfCl₄ → O–HfCl₃* + [C₃H₉Si]Cl, where the inhibitor's group is in square brackets", "r²SCAN+rVV10": {"top_eV": 0.65}}]}}, "comparison": {"about": "These are calculated steps on ideal slabs, and no forecast of whether or where a film grows, even where the methods agree. A rule that we built on such steps called 22 of 50 published cases of selective deposition rightly (44%), where always saying “no selectivity” gets 25. What follows comes from the same states as the rates above. The precursor's uptake is how often an empty site gains it for at least a second. Where the bound molecule stays that long, every collision is assumed to count, less any that a calculated saddle before that state turns back. Otherwise it's the collisions times the chance of its likeliest reaction that leaves its central atom there. It has a range where a product can fall back or carry that atom off, or where the whole molecule, if it ignored its neighbours, would fill most sites but leaves within a second, as the further step that uses that state up takes a second or no time. Where r²SCAN+rVV10 has a by-product leave within that second, its calculated exit is the further step, and gives no range. By our own criterion the inhibitor stays where a lone molecule takes the layer's form within 100 s at 100 Pa, and then can't return to the gas within a second. A form that loses an H to a metal, or an acidic one to a bare metallic nitride's N or a metal's adsorbed O (whose hop to the metal is assumed), stays instead unless it's over 0.2 eV uphill in free energy, with that H adsorbed or gone as H₂ at 0.1 Pa, and always where we lack the H's energy. The layer is then taken to be complete, unless heat removes one of its molecules, or takes one over the top of a scission on a metal (other than a β hydrogen's), within a second, which may only thin it, and the precursor then has no rate. Nor has it where a form that wouldn't last crosses such a top, or loses one of two fragments other than H, sooner than it returns to the gas. Otherwise, where no form stays the surface is taken to be clean, though a few molecules may still break there, and where only another form does, whose layer wasn't calculated, the precursor has no rate. A layer is full by our own cut-off on what a further molecule gains, and a missing molecule's site is as it was before the inhibitor came. Further bonds, cross-links and reactions of a molecule's leftover ligands are left out, and only a few sorts of loss were searched. A form that has given off a by-product is assumed not to return, though on a hydroxylated oxide it might, by taking a neighbouring OH's proton.", "the_inhibitor's_fate": {"Mo₂N(001)": {"note": "These leave out a possible way of decomposing, which wasn't searched.", "r²SCAN+rVV10": ["stays", "stays", "stays"], "rev-vdW-DF2": ["stays", "stays", "thins or decomposes"], "optB88-vdW": ["stays", "stays", "stays"]}, "SiO₂": {"r²SCAN+rVV10": ["stays", "stays", "is thinned by heat"], "rev-vdW-DF2": ["stays", "stays", "is thinned by heat"], "optB88-vdW": ["stays", "stays", "is thinned by heat"], "HSE06-D3(BJ)": ["stays", "stays", "is thinned by heat"], "ωB97M-V": ["stays", "stays", "is thinned by heat"]}}, "log10_of_the_precursor's_uptake_on_Mo₂N(001)_over_that_on_SiO₂": {"without the inhibitor": {"r²SCAN+rVV10": [0.0, 0.0, 0.0], "rev-vdW-DF2": [0.1, 0.4, 1.0], "optB88-vdW": [0.0, 0.0, 0.1], "spread": [0.1, 0.4, 1.0]}}, "at_250_C": {"the inhibitor": "By r²SCAN+rVV10, on Mo₂N(001) the inhibitor stays, and on SiO₂ it stays. On Mo₂N(001) the layer may decompose far sooner than calculated, by a scission that wasn't searched. On Mo₂N(001) no rate is given for the layer's loss by H₂O. On SiO₂ the inhibitor's own barrier is rough, as its top is no saddle. On SiO₂ heat removes a better-held molecule of the layer in very roughly 10^1 s (C₃H₉OSi* + H* → C₃H₁₀OSi, +2.2 eV), but that uses up the acidic H, and so only thins it. What that leaves can differ from the calculated gap. On SiO₂ one more molecule would still lower the free energy, by about 0.5 eV. On SiO₂ our full layer is denser than most measured trimethylsilyl layers on silica, so a real one may block far less.", "without the inhibitor": "By r²SCAN+rVV10, on Mo₂N(001) the precursor binds by 4.1 eV and stays, and is assumed to be taken up at every collision, which is an upper limit, as any barrier on its way in is left out. On SiO₂ the precursor is taken up by reacting (O–H* + HfCl₄ → O–HfCl₃* + HCl), at about 10^4 s⁻¹. Its calculated uptake is within tenfold on the two by all 3 methods. It's over 1 s⁻¹ on both by all 3 methods."}}, "run_times": {"about": "Measured hours of all the calculations that this pair draws on, most of which other records share. A card is a GPU.", "programs": ["dft", "dft", "PET-MAD-S 1.6.0", "dft-python", "simple-dftd3 1.7"], "r²SCAN+rVV10": {"core_hours": 3282.55}, "rev-vdW-DF2": {"core_hours": 130.14}, "optB88-vdW": {"core_hours": 108.05}, "HSE06-D3(BJ)": {"core_hours": 7.78, "card_hours": 0.2}, "ωB97M-V": {"core_hours": 23.59, "card_hours": 0.39}, "searches, and other runs": {"core_hours": 938.41, "card_hours": 0.19}}}